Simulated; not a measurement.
{"formula": "Sc5In2", "space_group": "R-3m", "property": "magnetic ground state among collinear orders", "method": {"name": "r²SCAN", "program": "dft", "known_error": "On metals with no moment on V to Ni or in an f shell in our tests, it told rightly whether a magnet has a net moment or is an antiferromagnet in 4 of 7, gave moments to 7 of 18 that have no magnetic order, and made weak magnets' moments several times too large. Its competing phases and elements may have used any of our builds. Put on one zero, their energies agreed within 0.13 meV per atom in nine of ten, but about one magnetic run in fifty ended in another state."}, "notes": ["The moments are spins alone, and a site's is that within a sphere whose radius is about 0.4 of its atom's shortest bond.", "A label such as Sc2 counts that element's sites, in the structure's order."], "caution": "Some of these results are doubtful; see the notes after them.", "values": {"magnetic_order": "ferromagnetic", "kind_of_order_is_decided_in_this_method": false, "net_moment_μB_per_formula_unit": 0.58, "magnetisation_T": 0.042, "site_moments_μB": {"Sc2": 0.06, "Sc3": 0.1}, "spin_polarisation_at_fermi_level_percent": -11, "list_of_orders": [{"order": "parallel spins", "energy_meV_per_magnetic_atom": 0}, {"order": "no moments", "energy_meV_per_magnetic_atom": 1.4}]}, "structure": {"cell": {"a": 5.019, "c": 22.367}, "sites": [["Sc", "3a", 0, 0, 0], ["Sc", "6c", 0, 0, 0.1505], ["Sc", "6c", 0, 0, 0.4275], ["In", "6c", 0, 0, 0.2817]], "relaxed_in": "r²SCAN", "starting_structure": "a calculated one from the Alexandria database"}, "ground_state": {"method": "r²SCAN", "program": "dft", "energy_above_hull_meV_per_atom": 79}, "notes_on_the_results": {"notes": ["By their coarse meshes of k-points, the list's energies can be several meV off.", "The polarisation is averaged over about 0.1 eV, and is negative since it favours the minority spin.", "The magnetic order is undecided, since the lowest states are too close to rank with confidence. One of them has no moments, and the values are for another. DFT often gives a metal weak moments that the real one lacks, so this one's may not be real.", "This is the lowest state found from seven collinear starts. The list's distances and energies, per magnetic atom, are from rougher runs with fewer k-points, on the structure relaxed from parallel spins. With the full k-points, and relaxed only where that promised a gain, the best other state lies 2.1 meV per magnetic atom higher. The atoms that count as magnetic here are 4/5 of the Sc."]}}